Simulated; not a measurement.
{"formula": "La2SiO5", "space_group": "C2/c", "property": "core-level shift in X-ray photoemission", "of": {"line": "O 1s", "reference": "IrO₂, in space group 136"}, "method": {"name": "r²SCAN without spin–orbit coupling, with a core electron taken out of one atom in a supercell of 96 atoms, and the valence electrons relaxed (ΔSCF). Our own script subtracts the reference crystal's result", "program": "VASP 6.6.1, with our DFT code and pydefect 0.10.1 for a charged supercell's images", "known_error": "In our tests on 16 lines of oxides with a gap, 11 shifts were 0.4 to 1.5 eV above the measured ones, by 1.1 on average, and the others, which were Ti's and those of the narrow-gap Bi₂O₂Se, were up to 0.8 below them."}, "notes": ["The hole leaves the supercell charged. The screening part includes a correction of +0.52 eV for its periodic images, with the electrons' permittivity of 3.4 to 3.6 that our DFT code gives in r²SCAN.", "Counted from the valence band's top, as the known error's measurements of such crystals are too, a shift tells as much of that top as of the atom's charge. Counted from the Fermi level, as most spectra are, the line would lie higher by up to that top's real distance from the conduction band. The top is r²SCAN's, whose error differs between kinds of state, so a small shift between two crystals with unlike tops may be the functional's.", "The sites of O are numbered as the structure lists them, and a value without a site is the mean over its atoms.", "A positive shift is a higher binding energy than the reference's. The initial-state part is from the level's depth in the ground state, and the screening part is positive where the hole is screened less well than in the reference. Satellites, vibrations and surfaces are left out.", "The level's depth is from the crystal's own cell, and the screening part from two runs of the supercell with the same settings, with the hole and without. There the hole's atom is a species of its own, and the others may have softer PAW files.", "The reference was calculated at its measured structure.", "The remaining notes are on the crystal's structure and ground state.", "The gap in r²SCAN is typically 20 to 30% too narrow, by our tests."], "caution": "The crystal's structure or ground state is in some doubt; see the notes after the results.", "structure": {"cell": {"a": 14.846, "b": 7.052, "c": 11.072, "beta": 121.6}, "sites": [["La", "8f", 0.0369, 0.2495, 0.4628], ["La", "8f", 0.1461, 0.1235, 0.8313], ["Si", "8f", 0.1787, 0.4153, 0.3126], ["O", "8f", 0.0167, 0.0891, 0.8947], ["O", "8f", 0.0964, 0.5143, 0.1589], ["O", "8f", 0.118, 0.2203, 0.3124], ["O", "8f", 0.1913, 0.4448, 0.9386], ["O", "8f", 0.2067, 0.13, 0.6649]], "relaxed_in": "r²SCAN", "starting_structure": "a calculated one from the Alexandria database"}, "values": {"binding_energy_from_the_valence_band_top_eV": 528.02, "binding_energy_shift_eV": -1.98, "initial_state_part_eV": -3.99, "screening_part_eV": 2.02, "binding_energy_from_the_valence_band_top_by_site_eV": {"O1": 527.05, "O2": 528.18, "O3": 528.43, "O4": 528.29, "O5": 528.17}, "binding_energy_shift_by_site_eV": {"O1": -2.95, "O2": -1.82, "O3": -1.57, "O4": -1.71, "O5": -1.83}, "initial_state_part_by_site_eV": {"O1": -4.44, "O2": -3.93, "O3": -3.72, "O4": -3.85, "O5": -4.03}, "screening_part_by_site_eV": {"O1": 1.49, "O2": 2.11, "O3": 2.15, "O4": 2.14, "O5": 2.19}, "counted_from": "the valence band's top", "reference_counted_from": "the Fermi level"}, "ground_state": {"method": "r²SCAN", "program": "our DFT code", "energy_above_hull_meV_per_atom": 23, "magnetic_order": "none"}, "notes_on_the_results": {"notes": ["The remaining notes are on the crystal's structure and ground state.", "The crystal lies 23 meV per atom above another structure of this formula, one from the Materials Project in space group P2_1/c."]}, "run_times": {"this_property": ["Our DFT code, r²SCAN DFPT permittivity and Born charges with their ground state (32 atoms, 24 k-points, further k-points of its own for the field's response): 25 s on 16 vCPUs (AMD EPYC).", "pydefect, image-charge correction: 2 s on 4 vCPUs (Intel Xeon).", "Its runs, timed or not, include those on its reference."]}}